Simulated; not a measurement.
{"step": "CH3CH* → CH3* + CH*", "face": "tetragonal WSi₂(112)", "about": "Part of a network of reactions for the thermal atomic layer deposition of WSi2 on itself. The slab was cut from the crystal at rev-vdW-DF2's lattice (a = 3.226, c = 7.858 Å), and is 8.4 Å thick, with its lowest 57% of atoms held and Si outermost. In rev-vdW-DF2 it had the lowest surface energy of 19 endings of 9 low-index faces that aren't polar, each in its smallest cell, at chemical potentials midway between those of the film's equilibria with its two neighbouring solids. In rev-vdW-DF2's tests of this slab with Cl, CO and an adatom, a finer k-mesh than the energies' moved an energy of adsorption by up to 0.005 eV (0.3%), a wider cell (where the site was the same) by 0.04 eV (2.4%), and more held layers by 0.09 eV (5.5%), where the percentages are of those energies' mean size. Its outer atoms shift off their symmetric places, in patterns that lie within 0.02 eV a cell of one another. The film is taken to be this form of the crystal, though it may grow in another, or be amorphous.", "method": "Plane-wave PAW DFT in our DFT code. rev-vdW-DF2 made the structures and vibrations, from starts that learned potentials proposed, and r²SCAN+rVV10, optB88-vdW and RPBE are single points on those structures. optB88-vdW is close kin to rev-vdW-DF2, so their agreement shows little, and RPBE has no dispersion, so it binds large fragments too weakly. A star marks what is adsorbed. Each fragment is alone in its cell on a clean face, where a film that grows is crowded and rough. Energies are electronic, with no zero-point energy unless they say so. The slab is W24Si60, with its lowest 48 atoms held, in a cell of 1.24 nm² by 25 Å, with a dipole correction. Its k-mesh is 2×2 shifted for structures and 3×3 for energies, which are extrapolated from a Gaussian smearing of 0.2 eV. Each energy had a search for lower electronic states. rev-vdW-DF2's also tested for a magnet, and the other methods have spin only where it found one. Wavenumbers are with the slab held still, so by the reduced mass the stretch of a bond to one of its atoms is too low, by up to about half where that atom is much the lighter. Reactants and products are each at their lowest found, and apart, from runs that aren't among those timed here. Atoms count as bonded within 1.22 times the sum of their covalent radii plus 0.1 Å, and hollows of different stacking aren't told apart.", "search": "The learned potential PET-MAD began 18 scans and 40 guesses with the bonds half made, and refined the lowest, which it also tried at 24 other places. Another learned potential climbed from 32 copies of the lowest tops. DFT tried 1 of the lowest paths, and a lower one may exist. Moves between sites and conformers are taken to be faster than the step. One calculator jumped between all these structures, which is the likely cause of any warning on its trajectory's energy.", "known_errors": ["Against 15 barriers of small molecules on Ru, Rh, Ir and NiAl, derived from measurements (three are those of functionals that match molecular beams, one of them RPBE), the mean absolute error was 0.41 eV (46% of the mean size) in rev-vdW-DF2, 0.50 (55%) in r²SCAN+rVV10, 0.35 (39%) in optB88-vdW and 0.16 (18%) in RPBE. On average rev-vdW-DF2 put the 7 from the gas 0.56 eV (77%) too low, the 5 splittings on the surface 0.29 eV (31%) too low and the 3 recombinations 0.28 eV (22%) too high. In rev-vdW-DF2, 29 differences between them of over 0.2 eV (0.87 on average) were 58% off, and 86% had the right sign. So rev-vdW-DF2 missed our pass mark (0.2 eV and 25%, with differences under 50% off and 85% right in sign). RPBE met it. Trends between faces are barely tested. No measured case had a halogen, a precursor or a large ligand, or was on Mo or a silicide.", "A random 162 steps were searched again on PET-MAD alone, about three times as hard and from another seed. In rev-vdW-DF2 its top was over 0.1 eV lower (about 14% of a typical barrier) in 24, and that much higher in 11. Only 10 of the lower ones were converged saddles that lead to the products, and those were at most 0.5 eV lower.", "As a test of the program alone, VASP made r²SCAN+rVV10 single points on the same structures for 1099 steps of smaller fragments without spin. Its barriers differed from our DFT code's by a mean 0.004 eV (0.6% of their mean size), and by at most 0.03."], "outcome": "The top is a saddle that was converged on DFT's forces, with a negative curvature along its mode. DFT relaxations from its two sides gave the structures before and after it. Those could stop at 0.05 eV/Å, so either may be a shelf and no true minimum.", "top_above_the_reactants_eV": {"rev-vdW-DF2": 1.84, "r²SCAN+rVV10": 1.94, "optB88-vdW": 1.86, "RPBE": 1.87, "range": "0.10 eV, 5% of their mean size (0.10 eV without RPBE)"}, "reaction_energy_eV": {"rev-vdW-DF2": -0.79, "r²SCAN+rVV10": -0.9, "optB88-vdW": -0.81, "RPBE": -0.83, "range": "0.11 eV, 13% of their mean size (0.11 eV without RPBE)", "signs": "agree"}, "rates": {"about": "By transition-state theory, at kT/h over the highest in free energy of the top and the two sides, with no tunnelling, diffusion or count of equivalent paths. Where two fragments meet, a constant is per site, and is to be multiplied by both coverages. The adsorbate's atoms vibrate harmonically on a rigid slab, with imaginary modes and those under 50 cm⁻¹ raised to that, which understates the entropy of what is loosely bound.", "°C": [200, 300, 400], "forward": {"rev-vdW-DF2_zero_point_change_to_the_top_eV": -0.08, "rev-vdW-DF2_prefactor_over_the_top_at_300_°C_per_s": "1.2e+13", "log10_rate_constant_per_s": {"rev-vdW-DF2": [-5.7, -2.4, 0.0], "r²SCAN+rVV10": [-6.8, -3.3, -0.8], "optB88-vdW": [-5.9, -2.6, -0.2], "RPBE": [-6.1, -2.7, -0.3], "range": [1.1, 0.9, 0.8], "range_without_RPBE": [1.1, 0.9, 0.8]}}, "backward": {"rev-vdW-DF2_zero_point_change_to_the_top_eV": -0.01, "rev-vdW-DF2_prefactor_over_the_top_at_300_°C_per_s": "5.4e+12", "log10_rate_constant_per_s": {"rev-vdW-DF2": [-15.2, -10.3, -6.8], "r²SCAN+rVV10": [-17.5, -12.2, -8.5], "optB88-vdW": [-15.7, -10.7, -7.2], "RPBE": [-16.0, -10.9, -7.4], "range": [2.3, 1.9, 1.7], "range_without_RPBE": [2.3, 1.9, 1.7]}}}, "in_rev-vdW-DF2": {"apart": {"CH3CH*": "C to 2 Si", "CH3*": "C to 1 Si", "CH*": "C to 2 Si and 1 W"}, "along_the_path": {"before": {"eV_against_the_top_on_the_structures_mesh": -1.81, "parting_C1–C3_Å": 1.51, "bonded": "C to 2 Si"}, "top": {"eV_against_the_top_on_the_structures_mesh": 0.0, "parting_C1–C3_Å": 2.04, "bonded": "C to 2 Si and 1 W; C to 1 Si"}, "after": {"eV_against_the_top_on_the_structures_mesh": -2.3, "parting_C1–C3_Å": 3.02, "bonded": "C to 2 Si and 1 W; C to 1 Si"}}, "at_the_top": {"bonds_to_the_slab_Å": {"C1–Si(s)": [1.85, 2.03], "C1–W(s)": [2.25], "C3–Si(s)": [2.19]}, "own_bonds_Å": {"C1–H2": 1.09, "C3–H4": 1.1, "C3–H5": 1.09, "C3–H6": 1.09}, "bader_charge_e": -1.42, "bader_charges_e": {"C1": -1.37, "H2": 0.08, "C3": -0.29, "H4": 0.05, "H5": 0.06, "H6": 0.05}, "work_function_eV": {"clean": 4.63, "with_it": 4.15}, "d_band_centre_of_the_bonded_atoms_when_clean_eV": -0.31, "largest_move_of_a_slab_atom_Å": 0.42, "wavenumbers_cm-1": "541i 122 140 223 315 460 589 746 773 841 1032 1194 1366 1402 2920 3029 3081 3097", "structure_Å": "C1 0.00 0.00 0.58; H2 -0.52 -0.54 1.38; C3 1.29 0.76 1.97; H4 2.21 0.31 2.37; H5 1.42 1.83 1.77; H6 0.50 0.59 2.71; W(s) 0.09 -1.39 -1.18; Si(s) -0.88 1.24 -0.46; Si(s) 1.95 0.03 0.02"}}, "doubts": ["Some of these results are doubtful; see the notes after them."], "notes_on_the_results": {"doubts": ["CH3CH* moves distant atoms of the slab by up to 0.41 Å, so its energy may include a change of the face itself.", "CH* moves distant atoms of the slab by up to 0.43 Å, so its energy may include a change of the face itself."]}, "run_times": ["a search for a fragment's poses with the learned potential PET-MAD (90 atoms): 151 s on 16 vCPUs (Intel Xeon).", "a search for a step's saddles with the learned potential PET-MAD (90 atoms): 1,490 s on 16 vCPUs (Intel Xeon).", "rev-vdW-DF2 search for a saddle and its ends in our DFT code, with the learned potential PET-MAD choosing the steps (90 atoms): 483 s on 16 vCPUs (AMD EPYC).", "rev-vdW-DF2 relaxation of a slab in our DFT code (84 atoms): 26 s on 16 vCPUs (AMD EPYC).", "rev-vdW-DF2 single point on a slab in our DFT code, with a search for lower electronic states, 3 runs (84 to 90 atoms): 16 to 193 s each on 16 vCPUs (AMD EPYC).", "r²SCAN+rVV10 single point on a slab in our DFT code, with a search for lower electronic states, 2 runs (84 to 90 atoms): 82 to 223 s each on 16 vCPUs (AMD EPYC, Intel Xeon).", "optB88-vdW single point on a slab in our DFT code, with a search for lower electronic states, 2 runs (84 to 90 atoms): 29 to 39 s each on 16 vCPUs (AMD EPYC).", "RPBE single point on a slab in our DFT code, with a search for lower electronic states, 2 runs (84 to 90 atoms): 19 to 131 s each on 16 vCPUs (AMD EPYC, Intel Xeon).", "searches for saddles and their ends with a learned potential, and not DFT (90 atoms): 20 s on one shared H100.", "rev-vdW-DF2 force constants of an adsorbate by finite differences in our DFT code (90 atoms): 596 s on 16 vCPUs (Intel Xeon)."]}